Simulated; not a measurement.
{"material": "amorphous Zr₀.₆Ge₀.₄O₂ on 3C-SiC", "family": "amorphous insulators on silicon, germanium and other cubic channels", "design": {"channel": "3C-SiC", "host": "Zr", "guest": "Ge", "share": 0.4, "nitrogen": 0}, "what": "one periodic stack of amorphous Zr₀.₆Ge₀.₄O₂ and 3C-SiC(001), with two interfaces", "formula": "Zr17C60Ge11O76Si70", "method": "A stack is periodic, with two abrupt interfaces on 3C-SiC(001), and has no native oxide, interlayer, hydrogen or fixed charge. Both of the channel's faces end in Si. The insulator has just enough extra anions to take the electrons of the faces' cut bonds. The insulator was melted and quenched between the faces by the learned potential PET-MAD, with every mass set to 25 u, under restraints that keep the channel whole, its back bonds free of anions, the anions apart and the film unpolarised. Then r²SCAN relaxed it for up to about eight steps at one k-point, with the channel's inner planes held, and lined up the two sides by the potentials at their atoms. The insulator's edges are medians over 6 cells of the glass alone, which PET-MAD quenched and r²SCAN relaxed. They are from PBE0 with 1/ε∞ of exact exchange, in one snapshot of PET-MAD's zero-point and 300 K vibrations. The channel's edges are HSE06's at r²SCAN's lattice, with the valence edge raised as spin–orbit coupling raises r²SCAN's. The code is our DFT code, but for the channel's lattice and spin–orbit shift and the glass's ε∞, which are VASP's.", "check_against_measurements": {"summary": "This method failed its check, against internal photoemission from one group on 12 channels and photoemission from seven groups on silicon. Between channels, a change in the insulator's conduction edge over the channel's valence edge was 0.68 eV off (root mean square), where 0.5 was allowed and predicting no change gives 0.70. A change of insulator was 0.69 eV off for electrons, against 0.64, and 0.87 for holes, against 0.92. Without silica, both were about twice as far off as predicting no change. Against internal photoemission, the conduction edges of insulators other than silica lay 0.5 eV too low on silicon, on average, and 0.5 eV too high on germanium. Barriers for holes were 0.7 eV too high on average, and Al₂O₃'s and HfO₂'s on silicon 0.9 to 2.3 eV too high. Nine of the alloy channels weren't compared, SiGe among them. The channel's gap, which the barrier for electrons subtracts, is unchecked, as are the density, the permittivity and the bonds.", "properties": {}}, "caveats": ["The potential feels no long-range field, and it sets where the ions near the interface end up, and so the interface's dipole. Melting eight pairs again in r²SCAN moved their mean barriers by up to 0.7 eV, and the standard errors leave that out.", "A stack has a gap if r²SCAN gives it over 0.3 eV at its one k-point. The others are averaged in, and the mean is unsound if they are the majority.", "By our own rule, a cell is partly crystallised if its cations' strongest Bragg peak is over half a perfect crystal's. Glassy ones have 0.15 to 0.4 of it, and some lie between.", "The hybrid's gaps of these glasses can miss those of real films by about 2 eV either way. Silica's is 9.9 eV against a measured 8.9 (Afanas'ev and Stesmans, 2000)."], "this_stack": {"electron_barrier_ev": 1.996, "hole_barrier_ev": 1.905, "r2scan_gap_at_one_k_point_ev": 2.521}, "mean_of_all_stacks": {"electron_barrier_ev": 1.628, "hole_barrier_ev": 2.273, "percent_with_a_gap": 100.0}, "partly_crystallised": false, "strongest_bragg_peak_of_the_cations": 0.37, "mean_atom_of_the_channel_faces": {"bonds_to_insulator_anions": 2.0, "bonds_to_insulator_cations": 0.0, "bonds_along_the_face": 0.0, "share_with_under_four_bonds": 0.0}, "largest_force_left_ev_angstrom": 0.079, "quench_ps": 13.8, "structure_from_learned_potential": {"lattice_angstrom": [[8.708, 4.354, 0.0], [-4.354, 8.708, 0.0], [0.0, 0.0, 30.541]], "sites_fractional": [["Si", 0.9877, 0.9945, 0.4241], ["Si", 0.2665, 0.0933, 0.432], ["Si", 0.2027, 0.4035, 0.4266], ["Si", 0.4946, 0.5004, 0.4272], ["Si", 0.4238, 0.8172, 0.438], ["Si", 0.7104, 0.905, 0.4249], ["Si", 0.6319, 0.2258, 0.4317], ["Si", 0.9185, 0.3051, 0.4243], ["Si", 0.7819, 0.5954, 0.4246], ["Si", 0.0652, 0.685, 0.4296], ["C", 0.2496, 0.2472, 0.3938], ["C", 0.3487, 0.9522, 0.398], ["C", 0.4453, 0.6584, 0.3962], ["C", 0.5527, 0.3527, 0.3921], ["C", 0.6514, 0.0612, 0.3946], ["C", 0.7465, 0.7507, 0.3901], ["C", 0.8495, 0.4498, 0.3902], ["C", 0.9534, 0.15, 0.3898], ["C", 0.0442, 0.842, 0.3924], ["C", 0.1439, 0.5503, 0.3923], ["Si", 0.1026, 0.1996, 0.3556], ["Si", 0.2001, 0.8961, 0.3587], ["Si", 0.2974, 0.6045, 0.3585], ["Si", 0.4016, 0.2974, 0.3576], ["Si", 0.4984, 0.0046, 0.3592], ["Si", 0.5945, 0.7017, 0.3569], ["Si", 0.6997, 0.3999, 0.3554], ["Si", 0.7998, 0.1031, 0.356], ["Si", 0.8975, 0.7975, 0.3553], ["Si", 0.999, 0.5003, 0.3554], ["C", 0.15, 0.05, 0.3208], ["C", 0.45, 0.15, 0.3208], ["C", 0.35, 0.45, 0.3208], ["C", 0.65, 0.55, 0.3208], ["C", 0.55, 0.85, 0.3208], ["C", 0.85, 0.95, 0.3208], ["C", 0.75, 0.25, 0.3208], ["C", 0.05, 0.35, 0.3208], ["C", 0.95, 0.65, 0.3208], ["C", 0.25, 0.75, 0.3208], ["Si", 0.0, 0.0, 0.2851], ["Si", 0.3, 0.1, 0.2851], ["Si", 0.2, 0.4, 0.2851], ["Si", 0.5, 0.5, 0.2851], ["Si", 0.4, 0.8, 0.2851], ["Si", 0.7, 0.9, 0.2851], ["Si", 0.6, 0.2, 0.2851], ["Si", 0.9, 0.3, 0.2851], ["Si", 0.8, 0.6, 0.2851], ["Si", 0.1, 0.7, 0.2851], ["C", 0.25, 0.25, 0.2495], ["C", 0.35, 0.95, 0.2495], ["C", 0.45, 0.65, 0.2495], ["C", 0.55, 0.35, 0.2495], ["C", 0.65, 0.05, 0.2495], ["C", 0.75, 0.75, 0.2495], ["C", 0.85, 0.45, 0.2495], ["C", 0.95, 0.15, 0.2495], ["C", 0.05, 0.85, 0.2495], ["C", 0.15, 0.55, 0.2495], ["Si", 0.1, 0.2, 0.2138], ["Si", 0.2, 0.9, 0.2138], ["Si", 0.3, 0.6, 0.2138], ["Si", 0.4, 0.3, 0.2138], ["Si", 0.5, 1.0, 0.2138], ["Si", 0.6, 0.7, 0.2138], ["Si", 0.7, 0.4, 0.2138], ["Si", 0.8, 0.1, 0.2138], ["Si", 0.9, 0.8, 0.2138], ["Si", 1.0, 0.5, 0.2138], ["C", 0.15, 0.05, 0.1782], ["C", 0.45, 0.15, 0.1782], ["C", 0.35, 0.45, 0.1782], ["C", 0.65, 0.55, 0.1782], ["C", 0.55, 0.85, 0.1782], ["C", 0.85, 0.95, 0.1782], ["C", 0.75, 0.25, 0.1782], ["C", 0.05, 0.35, 0.1782], ["C", 0.95, 0.65, 0.1782], ["C", 0.25, 0.75, 0.1782], ["Si", 0.0, 0.0, 0.1426], ["Si", 0.3, 0.1, 0.1426], ["Si", 0.2, 0.4, 0.1426], ["Si", 0.5, 0.5, 0.1426], ["Si", 0.4, 0.8, 0.1426], ["Si", 0.7, 0.9, 0.1426], ["Si", 0.6, 0.2, 0.1426], ["Si", 0.9, 0.3, 0.1426], ["Si", 0.8, 0.6, 0.1426], ["Si", 0.1, 0.7, 0.1426], ["C", 0.25, 0.25, 0.1069], ["C", 0.35, 0.95, 0.1069], ["C", 0.45, 0.65, 0.1069], ["C", 0.55, 0.35, 0.1069], ["C", 0.65, 0.05, 0.1069], ["C", 0.75, 0.75, 0.1069], ["C", 0.85, 0.45, 0.1069], ["C", 0.95, 0.15, 0.1069], ["C", 0.05, 0.85, 0.1069], ["C", 0.15, 0.55, 0.1069], ["Si", 0.0975, 0.2005, 0.0726], ["Si", 0.1983, 0.8978, 0.0693], ["Si", 0.3045, 0.5994, 0.0701], ["Si", 0.4023, 0.2959, 0.0732], ["Si", 0.4995, 0.9963, 0.0718], ["Si", 0.5957, 0.6984, 0.0697], ["Si", 0.6984, 0.4012, 0.0721], ["Si", 0.8006, 0.1006, 0.0727], ["Si", 0.904, 0.8019, 0.0703], ["Si", 0.0012, 0.5033, 0.0719], ["C", 0.1416, 0.053, 0.0347], ["C", 0.4513, 0.1458, 0.0373], ["C", 0.3549, 0.4412, 0.0378], ["C", 0.6462, 0.5472, 0.0338], ["C", 0.5456, 0.8501, 0.033], ["C", 0.8511, 0.954, 0.0357], ["C", 0.7509, 0.2508, 0.0382], ["C", 0.0491, 0.3518, 0.0379], ["C", 0.9567, 0.6527, 0.033], ["C", 0.2569, 0.7482, 0.0308], ["Si", 0.9845, 0.0317, 0.9982], ["Si", 0.2954, 0.1101, 0.0037], ["Si", 0.2052, 0.3866, 0.0052], ["Si", 0.5039, 0.4642, 0.9989], ["Si", 0.3973, 0.8271, 0.9912], ["Si", 0.7023, 0.8956, 0.0024], ["Si", 0.6075, 0.1858, 0.0039], ["Si", 0.8945, 0.3176, 0.0037], ["Si", 0.7992, 0.6035, 0.0012], ["Si", 0.116, 0.6753, 0.9957], ["O", 0.8446, 0.7484, 0.6204], ["O", 0.261, 0.4137, 0.8878], ["Zr", 0.1791, 0.2686, 0.8507], ["Zr", 0.1305, 0.9055, 0.899], ["Ge", 0.8282, 0.1614, 0.5759], ["O", 0.0233, 0.7353, 0.7467], ["O", 0.2459, 0.5219, 0.7252], ["Zr", 0.9459, 0.1162, 0.764], ["O", 0.0192, 0.785, 0.5483], ["O", 0.2489, 0.2291, 0.5688], ["O", 0.9969, 0.3433, 0.8739], ["O", 0.1793, 0.7452, 0.6672], ["O", 0.531, 0.9831, 0.662], ["O", 0.2345, 0.5548, 0.55], ["O", 0.4211, 0.9367, 0.8279], ["O", 0.0103, 0.5093, 0.6827], ["Ge", 0.1781, 0.5616, 0.6743], ["O", 0.9357, 0.1814, 0.9756], ["O", 0.6957, 0.7101, 0.7328], ["O", 0.3024, 0.1929, 0.7206], ["Zr", 0.3557, 0.3702, 0.7586], ["O", 0.8934, 0.2948, 0.7943], ["O", 0.9523, 0.9012, 0.8685], ["Zr", 0.8808, 0.3257, 0.6735], ["O", 0.5229, 0.4982, 0.778], ["O", 0.7755, 0.1716, 0.8713], ["O", 0.6409, 0.6125, 0.5757], ["O", 0.9163, 0.6404, 0.4523], ["O", 0.7446, 0.2814, 0.5429], ["O", 0.3324, 0.9774, 0.9743], ["Zr", 0.1279, 0.4075, 0.5791], ["O", 0.652, 0.721, 0.8263], ["O", 0.2668, 0.7676, 0.8758], ["Zr", 0.4922, 0.8122, 0.8715], ["O", 0.2564, 0.482, 0.6294], ["Ge", 0.5704, 0.2757, 0.533], ["Ge", 0.1304, 0.0958, 0.5973], ["O", 0.7356, 0.4861, 0.6491], ["O", 0.9035, 0.5806, 0.8017], ["O", 0.1322, 0.0922, 0.7953], ["O", 0.0385, 0.2671, 0.7198], ["O", 0.4804, 0.6506, 0.6595], ["O", 0.3626, 0.8254, 0.4873], ["O", 0.3647, 0.2373, 0.8091], ["O", 0.003, 0.2016, 0.5636], ["O", 0.0584, 0.3533, 0.4526], ["O", 0.4362, 0.5352, 0.9583], ["Zr", 0.2152, 0.7602, 0.5309], ["O", 0.8501, 0.9502, 0.4518], ["O", 0.7526, 0.7516, 0.9768], ["O", 0.5808, 0.8592, 0.4537], ["Zr", 0.4458, 0.5757, 0.5941], ["O", 0.1608, 0.5187, 0.9756], ["Ge", 0.5922, 0.5484, 0.8289], ["Zr", 0.2976, 0.5896, 0.9133], ["O", 0.5319, 0.0764, 0.7538], ["O", 0.1668, 0.4014, 0.7935], ["O", 0.4668, 0.5973, 0.8678], ["O", 0.5031, 0.1142, 0.5513], ["O", 0.5481, 0.2633, 0.4759], ["O", 0.6416, 0.547, 0.4521], ["O", 0.8483, 0.458, 0.9765], ["O", 0.2495, 0.0456, 0.6439], ["O", 0.2189, 0.9809, 0.5541], ["Zr", 0.3439, 0.0431, 0.78], ["O", 0.7794, 0.2066, 0.6289], ["O", 0.1197, 0.038, 0.453], ["O", 0.9813, 0.9519, 0.9518], ["O", 0.7001, 0.4346, 0.8556], ["O", 0.1339, 0.7397, 0.9473], ["Zr", 0.632, 0.5358, 0.7072], ["O", 0.7905, 0.1682, 0.7124], ["O", 0.9419, 0.4876, 0.5889], ["O", 0.4354, 0.7769, 0.9423], ["Ge", 0.8401, 0.3245, 0.8487], ["O", 0.1899, 0.0926, 0.8883], ["Zr", 0.8178, 0.0062, 0.9027], ["Ge", 0.3343, 0.1049, 0.5339], ["O", 0.8406, 0.9576, 0.7826], ["O", 0.0055, 0.9801, 0.6179], ["Ge", 0.1616, 0.1529, 0.6869], ["Zr", 0.5902, 0.1459, 0.6995], ["O", 0.363, 0.7681, 0.5903], ["O", 0.0861, 0.245, 0.6401], ["O", 0.4747, 0.4008, 0.5584], ["Ge", 0.9115, 0.8704, 0.5839], ["O", 0.3341, 0.1356, 0.4783], ["O", 0.5639, 0.3206, 0.9763], ["O", 0.2504, 0.25, 0.9774], ["O", 0.057, 0.0078, 0.7091], ["Ge", 0.7929, 0.5842, 0.6038], ["Zr", 0.3901, 0.8493, 0.6539], ["Zr", 0.816, 0.758, 0.7814], ["O", 0.1556, 0.6969, 0.4719], ["Ge", 0.1297, 0.8401, 0.7164], ["O", 0.3471, 0.4531, 0.4518], ["Zr", 0.0064, 0.4789, 0.7579], ["O", 0.7866, 0.2554, 0.4521], ["O", 0.5194, 0.3495, 0.7064], ["O", 0.6631, 0.045, 0.9757], ["O", 0.3022, 0.8888, 0.7267], ["O", 0.8049, 0.4402, 0.727], ["O", 0.7934, 0.9892, 0.5614], ["O", 0.6528, 0.9035, 0.8981]]}, "structure_after_r2scan": {"lattice_angstrom": [[8.708, 4.354, 0.0], [-4.354, 8.708, 0.0], [0.0, 0.0, 30.541]], "sites_fractional": [["Si", 0.9888, 0.9946, 0.4237], ["Si", 0.2681, 0.0933, 0.431], ["Si", 0.203, 0.4028, 0.4259], ["Si", 0.4959, 0.5003, 0.4265], ["Si", 0.4241, 0.8173, 0.4366], ["Si", 0.7108, 0.905, 0.4244], ["Si", 0.632, 0.2247, 0.431], ["Si", 0.9186, 0.3049, 0.4237], ["Si", 0.7838, 0.5958, 0.4241], ["Si", 0.0679, 0.684, 0.4292], ["C", 0.2501, 0.2469, 0.3933], ["C", 0.3492, 0.9522, 0.3972], ["C", 0.4457, 0.6586, 0.3959], ["C", 0.5529, 0.352, 0.3919], ["C", 0.6517, 0.061, 0.3943], ["C", 0.7473, 0.7508, 0.3898], ["C", 0.85, 0.45, 0.3899], ["C", 0.9537, 0.1498, 0.3896], ["C", 0.0456, 0.8418, 0.3924], ["C", 0.1447, 0.5499, 0.3918], ["Si", 0.1027, 0.1994, 0.3556], ["Si", 0.2004, 0.8964, 0.3585], ["Si", 0.2979, 0.6042, 0.3583], ["Si", 0.4018, 0.2974, 0.3574], ["Si", 0.499, 0.0043, 0.3589], ["Si", 0.5953, 0.7019, 0.3569], ["Si", 0.7002, 0.3998, 0.3554], ["Si", 0.8001, 0.1033, 0.3561], ["Si", 0.8984, 0.7974, 0.3555], ["Si", 0.9993, 0.5005, 0.3554], ["C", 0.15, 0.05, 0.3208], ["C", 0.45, 0.15, 0.3208], ["C", 0.35, 0.45, 0.3208], ["C", 0.65, 0.55, 0.3208], ["C", 0.55, 0.85, 0.3208], ["C", 0.85, 0.95, 0.3208], ["C", 0.75, 0.25, 0.3208], ["C", 0.05, 0.35, 0.3208], ["C", 0.95, 0.65, 0.3208], ["C", 0.25, 0.75, 0.3208], ["Si", 0.0, 0.0, 0.2851], ["Si", 0.3, 0.1, 0.2851], ["Si", 0.2, 0.4, 0.2851], ["Si", 0.5, 0.5, 0.2851], ["Si", 0.4, 0.8, 0.2851], ["Si", 0.7, 0.9, 0.2851], ["Si", 0.6, 0.2, 0.2851], ["Si", 0.9, 0.3, 0.2851], ["Si", 0.8, 0.6, 0.2851], ["Si", 0.1, 0.7, 0.2851], ["C", 0.25, 0.25, 0.2495], ["C", 0.35, 0.95, 0.2495], ["C", 0.45, 0.65, 0.2495], ["C", 0.55, 0.35, 0.2495], ["C", 0.65, 0.05, 0.2495], ["C", 0.75, 0.75, 0.2495], ["C", 0.85, 0.45, 0.2495], ["C", 0.95, 0.15, 0.2495], ["C", 0.05, 0.85, 0.2495], ["C", 0.15, 0.55, 0.2495], ["Si", 0.1, 0.2, 0.2138], ["Si", 0.2, 0.9, 0.2138], ["Si", 0.3, 0.6, 0.2138], ["Si", 0.4, 0.3, 0.2138], ["Si", 0.5, 1.0, 0.2138], ["Si", 0.6, 0.7, 0.2138], ["Si", 0.7, 0.4, 0.2138], ["Si", 0.8, 0.1, 0.2138], ["Si", 0.9, 0.8, 0.2138], ["Si", 1.0, 0.5, 0.2138], ["C", 0.15, 0.05, 0.1782], ["C", 0.45, 0.15, 0.1782], ["C", 0.35, 0.45, 0.1782], ["C", 0.65, 0.55, 0.1782], ["C", 0.55, 0.85, 0.1782], ["C", 0.85, 0.95, 0.1782], ["C", 0.75, 0.25, 0.1782], ["C", 0.05, 0.35, 0.1782], ["C", 0.95, 0.65, 0.1782], ["C", 0.25, 0.75, 0.1782], ["Si", 0.0, 0.0, 0.1426], ["Si", 0.3, 0.1, 0.1426], ["Si", 0.2, 0.4, 0.1426], ["Si", 0.5, 0.5, 0.1426], ["Si", 0.4, 0.8, 0.1426], ["Si", 0.7, 0.9, 0.1426], ["Si", 0.6, 0.2, 0.1426], ["Si", 0.9, 0.3, 0.1426], ["Si", 0.8, 0.6, 0.1426], ["Si", 0.1, 0.7, 0.1426], ["C", 0.25, 0.25, 0.1069], ["C", 0.35, 0.95, 0.1069], ["C", 0.45, 0.65, 0.1069], ["C", 0.55, 0.35, 0.1069], ["C", 0.65, 0.05, 0.1069], ["C", 0.75, 0.75, 0.1069], ["C", 0.85, 0.45, 0.1069], ["C", 0.95, 0.15, 0.1069], ["C", 0.05, 0.85, 0.1069], ["C", 0.15, 0.55, 0.1069], ["Si", 0.0974, 0.2003, 0.0725], ["Si", 0.1987, 0.8976, 0.0692], ["Si", 0.3044, 0.5988, 0.07], ["Si", 0.4024, 0.2959, 0.073], ["Si", 0.4995, 0.9963, 0.0716], ["Si", 0.5962, 0.6983, 0.0697], ["Si", 0.6987, 0.4004, 0.072], ["Si", 0.8009, 0.1003, 0.0724], ["Si", 0.9042, 0.8014, 0.0701], ["Si", 0.0015, 0.5027, 0.0716], ["C", 0.1425, 0.0531, 0.035], ["C", 0.4512, 0.1455, 0.0371], ["C", 0.3548, 0.4409, 0.0376], ["C", 0.6471, 0.5467, 0.034], ["C", 0.5459, 0.8501, 0.033], ["C", 0.8517, 0.9535, 0.0352], ["C", 0.7507, 0.2502, 0.0379], ["C", 0.0488, 0.351, 0.0376], ["C", 0.9575, 0.652, 0.0325], ["C", 0.2572, 0.7475, 0.0305], ["Si", 0.9868, 0.0311, 0.9985], ["Si", 0.2956, 0.1091, 0.0036], ["Si", 0.2052, 0.3851, 0.005], ["Si", 0.5052, 0.4646, 0.9994], ["Si", 0.3987, 0.8266, 0.9913], ["Si", 0.7019, 0.8954, 0.0022], ["Si", 0.6069, 0.186, 0.0036], ["Si", 0.8942, 0.3161, 0.0034], ["Si", 0.7995, 0.6024, 0.0011], ["Si", 0.1172, 0.6741, 0.9953], ["O", 0.857, 0.7364, 0.6204], ["O", 0.2757, 0.4104, 0.8877], ["Zr", 0.1967, 0.265, 0.8513], ["Zr", 0.1425, 0.903, 0.8996], ["Ge", 0.8406, 0.1514, 0.5755], ["O", 0.0417, 0.7257, 0.7462], ["O", 0.2661, 0.5143, 0.7245], ["Zr", 0.9637, 0.1093, 0.7636], ["O", 0.0275, 0.7726, 0.5481], ["O", 0.2621, 0.2166, 0.568], ["O", 0.0123, 0.3366, 0.8736], ["O", 0.1979, 0.7367, 0.667], ["O", 0.5465, 0.9751, 0.662], ["O", 0.2466, 0.5443, 0.5491], ["O", 0.435, 0.9279, 0.8276], ["O", 0.0286, 0.5016, 0.6824], ["Ge", 0.1964, 0.5532, 0.6739], ["O", 0.935, 0.1797, 0.975], ["O", 0.7149, 0.7005, 0.7347], ["O", 0.3214, 0.1858, 0.72], ["Zr", 0.374, 0.3633, 0.7588], ["O", 0.9112, 0.2887, 0.7938], ["O", 0.9645, 0.9007, 0.8687], ["Zr", 0.8989, 0.3175, 0.6729], ["O", 0.5383, 0.4927, 0.7792], ["O", 0.7887, 0.1661, 0.869], ["O", 0.6586, 0.597, 0.5746], ["O", 0.9183, 0.641, 0.4515], ["O", 0.7536, 0.2668, 0.5419], ["O", 0.3306, 0.976, 0.9741], ["Zr", 0.1452, 0.396, 0.5787], ["O", 0.6693, 0.7148, 0.8275], ["O", 0.2751, 0.7631, 0.8754], ["Zr", 0.5042, 0.8086, 0.873], ["O", 0.2735, 0.4735, 0.6289], ["Ge", 0.5787, 0.2638, 0.5327], ["Ge", 0.1438, 0.0848, 0.5972], ["O", 0.7513, 0.4769, 0.6496], ["O", 0.9244, 0.5732, 0.8021], ["O", 0.1495, 0.0833, 0.794], ["O", 0.057, 0.2588, 0.7193], ["O", 0.499, 0.643, 0.659], ["O", 0.3616, 0.8263, 0.4859], ["O", 0.3808, 0.2294, 0.8089], ["O", 0.0153, 0.1887, 0.5633], ["O", 0.0586, 0.3528, 0.4515], ["O", 0.4423, 0.5408, 0.9588], ["Zr", 0.223, 0.7495, 0.53], ["O", 0.8506, 0.9502, 0.451], ["O", 0.7527, 0.7504, 0.9768], ["O", 0.5804, 0.8595, 0.4528], ["Zr", 0.4639, 0.5666, 0.594], ["O", 0.1628, 0.5167, 0.9748], ["Ge", 0.6052, 0.5441, 0.8304], ["Zr", 0.303, 0.588, 0.9141], ["O", 0.5486, 0.0678, 0.7537], ["O", 0.1847, 0.3947, 0.7931], ["O", 0.479, 0.5943, 0.8686], ["O", 0.5125, 0.0994, 0.5484], ["O", 0.5509, 0.2614, 0.476], ["O", 0.643, 0.5475, 0.4511], ["O", 0.848, 0.4569, 0.9763], ["O", 0.2649, 0.0364, 0.6433], ["O", 0.2284, 0.9692, 0.5533], ["Zr", 0.3598, 0.0349, 0.7799], ["O", 0.7958, 0.1999, 0.6286], ["O", 0.1216, 0.0379, 0.4522], ["O", 0.9921, 0.9519, 0.9519], ["O", 0.717, 0.4309, 0.8556], ["O", 0.1377, 0.7359, 0.9464], ["Zr", 0.6511, 0.528, 0.7081], ["O", 0.8082, 0.1618, 0.7121], ["O", 0.9572, 0.4719, 0.5901], ["O", 0.44, 0.7804, 0.942], ["Ge", 0.8559, 0.3195, 0.848], ["O", 0.2065, 0.0884, 0.8872], ["Zr", 0.8297, 0.0053, 0.9033], ["Ge", 0.3426, 0.0919, 0.5319], ["O", 0.8601, 0.9495, 0.7815], ["O", 0.0214, 0.9668, 0.618], ["Ge", 0.1797, 0.1448, 0.6867], ["Zr", 0.6076, 0.1377, 0.6997], ["O", 0.3799, 0.758, 0.5896], ["O", 0.1018, 0.2347, 0.6397], ["O", 0.4861, 0.387, 0.5604], ["Ge", 0.9236, 0.8595, 0.5845], ["O", 0.3356, 0.136, 0.4775], ["O", 0.5626, 0.3208, 0.9761], ["O", 0.2501, 0.2485, 0.9772], ["O", 0.0744, 0.9996, 0.7086], ["Ge", 0.8094, 0.5712, 0.6037], ["Zr", 0.4069, 0.8408, 0.6527], ["Zr", 0.8332, 0.7505, 0.7835], ["O", 0.1593, 0.688, 0.4717], ["Ge", 0.1468, 0.832, 0.7161], ["O", 0.3483, 0.4519, 0.4505], ["Zr", 0.0253, 0.4735, 0.7575], ["O", 0.7862, 0.256, 0.451], ["O", 0.5393, 0.3419, 0.7078], ["O", 0.6621, 0.0449, 0.9756], ["O", 0.3185, 0.8813, 0.7268], ["O", 0.8243, 0.4324, 0.7268], ["O", 0.8051, 0.9783, 0.5625], ["O", 0.6665, 0.9008, 0.8978]]}, "definitions": "The barrier for holes is the channel's valence edge less the insulator's, and that for electrons is the insulator's conduction edge less the channel's. By our own rule, the glass's valence edge passes over one filled level for every 20 anions, which in oxides usually puts it 0.2 to 0.7 eV under the highest, and with nitrogen can put it further. Its conduction edge passes over up to as many empty levels that are spread over fewer than ten atoms.", "run_times": ["r²SCAN and HSE06 on the channel's crystal in our DFT code (8 atoms): 9 s on 16 vCPUs (AMD EPYC).", "melt, quench and vibrations of the glass with PET-MAD, 6 runs (105 atoms): 1,960 to 2,184 s each on 4 vCPUs (AMD EPYC).", "r²SCAN relaxation of the glass in our DFT code, 6 runs (105 atoms): 187 to 581 s each on 16 vCPUs (AMD EPYC, Intel Xeon).", "levels of the glass in our DFT code, once with HSE06 and twice with dielectric-dependent PBE0, 6 runs (105 atoms): 316 to 490 s each on 16 vCPUs (AMD EPYC).", "melt and quench of the insulator on the channel with PET-MAD, 10 runs (234 atoms): 622 to 1,656 s each on 16 vCPUs (AMD EPYC, Intel Xeon).", "r²SCAN relaxation of the stack in our DFT code, 10 runs (234 atoms): 103 to 192 s each on 16 vCPUs (AMD EPYC)."]}